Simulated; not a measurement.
{"formula": "Hf", "space_group": "P6_3/mmc", "property": "electron–phonon coupling and superconductivity", "method": {"name": "Harmonic phonons and their coupling to the electrons by linear response in r²SCAN, without spin–orbit coupling, and then the isotropic Eliashberg equations, with an assumed μ* of 0.13, the conventional value (arXiv:cond-mat/9604124), which we take at the phonons' root mean square energy", "program": "dft", "known_error": "In our tests on 39 superconductors it gave 0.3 to 5.5 times the measured transition temperature, and typically 1.3 times, on 20 its λ was typically 1.5 times the value inferred from experiment, and a few metals that hardly superconduct, or don't, got transitions of up to 12 K."}, "notes": ["The mesh of phonons stands for a supercell 13 Å wide. The electrons' smearing of 0.4 eV, with which the phonons were calculated, can hide a weak charge-density wave. For the sums over the Fermi surface, the phonons and their coupling were interpolated onto a much denser mesh.", "Our own script gets the gap at 0 K, which is Δ and not 2Δ, from the isotropic transition by Mitrović's fit, the coherence length from that gap, and the penetration depth from λ and the plasma energy, as means over directions for a crystal without defects.", "The remaining notes are on the crystal's structure and ground state.", "A crystal with this formula and space group has been made, but this one began from another, predicted structure, and needn't have the same arrangement of atoms."], "structure": {"cell": {"a": 3.193, "c": 10.196}, "sites": [["Hf", "2a", 0, 0, 0], ["Hf", "2c", "1/3", "2/3", 0.25]], "relaxed_in": "r²SCAN", "starting_structure": "a calculated one from the Alexandria database"}, "values": {"electron_phonon_coupling_lambda": 0.79, "three_lowest_branches_share_of_lambda_percent": 39, "most_strongly_coupled_share_of_the_zone_that_gives_half_of_lambda_percent": 40, "superconducting_temperature_K": 4.1, "superconducting_temperature_at_other_mu_star_K": {"0.10": 5.3, "0.16": 3.1}, "superconducting_temperature_anisotropic_K": 4.2, "superconducting_temperature_by_mcmillans_formula_K": 4.3, "superconducting_temperature_by_allen_and_dynes_formula_K": 4.5, "superconducting_gap_meV": 0.65, "gap_spread_percent": 30, "london_penetration_depth_nm": 60, "coherence_length_nm": 74, "sommerfeld_coefficient_with_phonon_enhancement_mJ_per_K2_per_mol_of_formula_units": 4.3, "states_of_both_spins_at_fermi_level_per_eV_per_atom": 1.01, "plasma_energy_eV": 4.4, "root_mean_square_fermi_speed_1e6_m_per_s": 0.41, "coupling_weighted_logarithmic_mean_phonon_energy_meV": 10, "coupling_weighted_root_mean_square_phonon_energy_meV": 11, "lambda_times_mean_square_phonon_energy_meV2": 100, "phonon_energy_below_which_half_of_lambda_lies_meV": 12, "highest_phonon_energy_meV": 17}, "measured": ["Measured on Hf (α, A3, P63/mmc): Sommerfeld coefficient 2.21 mJ/(K²·mol of atoms).", "Measured on Hf (hex, P63/mmc): Sommerfeld coefficient 2.16 mJ/(K²·mol of atoms).", "Measured on Hf (hcp, P63/mmc): electron–phonon coupling constant 0.41 (by McMillan's formula, from Tc and Debye temperature with mu* = 0.17).", "Measured on Hf (hexagonal, P63/mmc): superconducting temperature 0.13 K.", "Measured on Hf (hcp, P63/mmc): superconducting temperature 0.128 K."], "ground_state": {"method": "r²SCAN", "program": "dft", "energy_above_hull_meV_per_atom": 55, "magnetic_order": "none"}, "notes_on_the_results": {"notes": ["The anisotropic transition temperature is from equations that let the gap vary over the Fermi surface, and follow the density of states away from the Fermi level. At a quarter of that temperature, the middle 90% of the states at the Fermi level have gaps of 0.55 to 0.74 meV, a spread of 30% of their mean.", "With an eighth of the points on the mesh for the Fermi surface, λ comes out within 1%, and the transition within 0.1 K. The full mesh's density of states is within 3% of the converged one. The phonons' own mesh wasn't refined.", "The remaining notes are on the crystal's structure and ground state.", "Another structure of this formula, a measured one (COD 1539076) in space group P6_3/mmc too but with its atoms arranged differently, lies 55 meV per atom below the crystal."]}, "run_times": {"this_property": ["r²SCAN single point (4 atoms, 147 k-points): 5 s on 4 vCPUs (AMD EPYC).", "r²SCAN relaxation (4 atoms, 576 k-points, 4 steps): 13 s on 4 vCPUs (AMD EPYC).", "r²SCAN relaxation (4 atoms, 3,087 k-points, 4 steps): 10 s on 16 vCPUs (AMD EPYC).", "r²SCAN DFPT electron–phonon coupling with its ground state, Boltzmann resistivity and Eliashberg equations (4 atoms, 864 k-points, 32-point q-mesh, 10,976-point fine k- and q-mesh): 4.0 min on 60 vCPUs (AMD EPYC).", "Together these used 4.0 vCPU-hours."]}}